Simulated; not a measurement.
{"formula": "Mg2PdZnGa", "space_group": "P2_1/m", "property": "orbital make-up of the electronic states", "method": {"name": "r²SCAN, with Löwdin's projections of the states", "program": "our DFT code", "known_error": "In our tests on 61 crystals, our DFT code and VASP agreed within 0.05 eV on a centre and 1 point on a share nine times in ten, but another choice of orbitals often changes a share by 10 to 60% of itself, and typically moves a centre by 0.1 eV, or by 0.3 for an early metal's d and 0.7 for a metal's p."}, "notes": ["Our DFT code projects the states on free atoms' orbitals, made orthogonal by Löwdin's method, and our own script averages over energy, so counts and shares are approximate.", "A shell's centre is the mean energy of the middle 80% of its filled states, over all its element's atoms, and its marks are the means around their 10% and 90% points. Its count includes its share of the bonds, so a formally empty shell has one too.", "In our tests against measurement (in arXiv:1505.05245 and arXiv:2007.11150), r²SCAN put the d states of Zn and Cd 1.6 to 3.2 eV too high.", "Energies are from the Fermi level, and states are counted down to −12 eV, or −17 for Zn 3d, Ga 4s and Ga 4p. A shell may have gaps between its marks, so its centre is a mean and needn't be a level. Weight in a distant band can pull a mark far out, and the centre too.", "Densities of states are of both spins, and are converged to about 5%, except beside narrow peaks and in dips. Those at the Fermi level are averaged over about 0.1 eV, so beside a steep edge they take in its tail."], "caution": "Some of these results are doubtful; see the notes after them.", "structure": {"cell": {"a": 5.825, "b": 4.289, "c": 7.396, "beta": 113.37}, "sites": [["Mg", "2e", 0.0284, 0.25, 0.1907], ["Mg", "2e", 0.6044, 0.25, 0.4199], ["Pd", "2e", 0.6375, 0.25, 0.8082], ["Zn", "2e", 0.1068, 0.25, 0.6011], ["Ga", "2e", 0.3391, 0.25, 0.9829]], "relaxed_in": "r²SCAN", "starting_structure": "a calculated one from the Alexandria database"}, "values": {"filled_shells": {"Pd 4d": {"electrons_per_atom": 9.5, "centre_eV": -3.53, "lower_mark_eV": -4.7, "upper_mark_eV": -2.3}, "Zn 3d": {"electrons_per_atom": 10.0, "centre_eV": -7.67, "lower_mark_eV": -8.0, "upper_mark_eV": -7.3}, "Ga 4s": {"electrons_per_atom": 1.4, "centre_eV": -6.53, "lower_mark_eV": -9.4, "upper_mark_eV": -1.4}, "Ga 4p": {"electrons_per_atom": 2.8, "centre_eV": -3.29, "lower_mark_eV": -7.1, "upper_mark_eV": -0.6}}, "states_at_the_fermi_level_per_eV_per_atom": 0.25, "mean_states_per_eV_per_atom_in_ranges_from_the_fermi_level": {"−1.5 to 0 eV": 0.36, "−0.3 to 0 eV": 0.29, "0 to 0.3 eV": 0.24, "0 to 1.5 eV": 0.25}, "shares_at_the_fermi_level_percent": {"Ga 4p": 31, "Pd 4d": 10, "Ga 4s": 4, "the rest": 54}, "states_at_the_fermi_level_per_eV_per_atom_of_its_element": {"Pd 4d": 0.13, "Zn 3d": 0.005, "Ga 4s": 0.057, "Ga 4p": 0.39}}, "ground_state": {"method": "r²SCAN", "program": "our DFT code", "energy_above_hull_meV_per_atom": 59, "magnetic_order": "none"}, "notes_on_the_results": {"notes": ["Within 1.5 eV of the Fermi level the density of states, per eV and atom and averaged over about 0.1 eV, is highest (0.40) at −1.05 eV. Within 1.5 eV of the Fermi level it is lowest (0.23) at +1.20 eV.", "The rest of the states lies in shells that aren't named, such as most elements' outer s, or in no orbital, as between the atoms. At the Fermi level it is so large that the named shells are a poor description. Most metals' empty p shells aren't projected on, so their neighbours' counts and shares take in part of that weight."]}, "run_times": {"this_property": ["Our DFT code, r²SCAN single point with density of states (10 atoms, 336 k-points, 1,800-point k-mesh for the density of states): 36 s on 16 vCPUs (AMD EPYC)."]}}